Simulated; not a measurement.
{"formula": "ThB2O5", "space_group": "C2/c", "property": "spin–orbit splittings at the band edges", "method": {"name": "r²SCAN with spin–orbit coupling", "program": "dft", "known_error": "In our tests on 11 semiconductors with no atom heavier than tellurium, r²SCAN's split-off energies were typically 5% under the measured ones (in Carrier and Wei, arXiv:cond-mat/0403409), while its gaps are usually too narrow, and its spin splittings have had only one test against measurement (Sakano et al., arXiv:1205.3005)."}, "notes": ["The bands, and so the gap, were made self-consistent with spin–orbit coupling, with no atom moved.", "The crystal has an inversion, which with time reversal keeps every level twofold, so no band's spins are split.", "Coordinates of k are in the reciprocal axes of the conventional cell.", "The remaining notes are on the crystal's structure and ground state.", "The gap in r²SCAN is typically 20 to 30% too narrow, by our tests."], "values": {"r²SCAN_gap_without_the_coupling_eV": 5.5, "r²SCAN_gap_with_the_coupling_eV": 5.42, "valence_top_at": "Γ", "conduction_bottom_at": "Γ", "valence_spin_splitting_meV": 0, "valence_spin_splitting_coefficient_α_eV_Å": 0, "conduction_spin_splitting_meV": 0, "conduction_spin_splitting_coefficient_α_eV_Å": 0}, "structure": {"cell": {"a": 11.586, "b": 6.956, "c": 10.301, "beta": 101.52}, "sites": [["Th", "8f", 0.1818, 0.2009, 0.3066], ["B", "8f", 0.0254, 0.2542, 0.5], ["B", "8f", 0.1341, 0.3031, 0.8581], ["O", "8f", 0.024, 0.1949, 0.1253], ["O", "8f", 0.0361, 0.325, 0.9108], ["O", "8f", 0.1459, 0.2529, 0.5309], ["O", "8f", 0.1827, 0.4615, 0.8108], ["O", "8f", 0.1858, 0.1316, 0.8405]], "relaxed_in": "r²SCAN", "starting_structure": "a calculated one from the Materials Project"}, "ground_state": {"method": "r²SCAN", "program": "dft", "energy_above_hull_meV_per_atom": 8, "magnetic_order": "none"}, "notes_on_the_results": {"notes": ["Without the coupling, the valence edge at the zone-boundary point k = (1, 0, 0) has three levels within 107 meV. With it, the second pair of levels there lies 45 meV lower than the first, and the third 114 meV lower. The closest fit to one threefold level has a split-off energy of 35 meV. That doesn't count as a value, since unrelated levels can fit so small an energy by chance.", "Without the coupling, the conduction edge isn't a threefold level that lies clear of the other bands, so it gets no split-off energy."]}, "run_times": {"this_property": ["r²SCAN+SOC single point with band energies (32 atoms, 30 k-points, with a search for the band edges over many further k-points): 54 s on 16 vCPUs (AMD EPYC)."]}}